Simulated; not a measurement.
{"formula": "Ta5Ru6Al", "space_group": "Immm", "property": "Mössbauer parameters", "of": {"nucleus": "99Ru"}, "method": {"name": "r²SCAN", "program": "dft", "known_error": "In our tests its isomer shifts missed 11 measured ones by 0.06 mm/s on average, of a range of 1.9."}, "notes": ["The parameters are for atoms at rest. Velocities are for the γ ray of 89.4 keV. The coupling is eQVzz, for the excited level's tabulated quadrupole moment Q of +231 mb (Stone, IAEA, INDC(NDS)-0833, 2021). A site's number counts its element's sites in the structure's order.", "The isomer shift is against Ru metal, from the density at the nucleus by a straight line that is fitted to the measured shifts of 11 sites. Four of those are complex ions, which we calculated in salts of our own choice. We haven't compared this nucleus's calculated couplings with measured ones.", "Spin–orbit coupling is left out, which can move the gradients at and beside Ta. In our tests it moved some heavy elements' by next to nothing, and Bi's in Bi₂Se₃ by over half."], "structure": {"cell": {"a": 4.332, "b": 6.559, "c": 12.923}, "sites": [["Ta", "2a", 0, 0, 0], ["Ta", "4i", 0, 0, 0.331], ["Ta", "4j", 0.5, 0, 0.1543], ["Ru", "4h", 0, 0.2288, 0.5], ["Ru", "8l", 0, 0.2615, 0.1677], ["Al", "2d", 0.5, 0, 0.5]], "relaxed_in": "r²SCAN", "starting_structure": "a calculated one from the Alexandria database"}, "values": {"sites": {"Ru1": {"isomer_shift_mm_per_s": -0.08, "quadrupole_coupling_mm_per_s": -0.23, "Vzz_1e21_V_per_m2": -2.99, "asymmetry": 0.61, "Vzz_axis": "along b"}, "Ru2": {"isomer_shift_mm_per_s": -0.08, "quadrupole_coupling_mm_per_s": 0.36, "Vzz_1e21_V_per_m2": 4.66, "asymmetry": 0.03, "Vzz_axis": "along b"}}, "mean_isomer_shift_mm_per_s": -0.08}, "ground_state": {"method": "r²SCAN", "program": "dft", "energy_above_hull_meV_per_atom": 61, "magnetic_order": "none"}, "notes_on_the_results": {"notes": ["By Löwdin's projections, Ru1's d orbitals hold 7.40 electrons, and dxy + dx²−y² − (dxz + dyz)/2 − dz² is −0.05, with z along the axis of Vzz; Ru2's d orbitals hold 7.37 electrons, and dxy + dx²−y² − (dxz + dyz)/2 − dz² is −0.02, with z along the axis of Vzz. These counts move charge from anions to cations, so they compare only between sites with like neighbours, and to about 0.03 electron. A positive imbalance makes Vzz more positive, but uneven p orbitals, which aren't counted, often outweigh it."]}, "run_times": {"this_property": ["r²SCAN single point with electric field gradients (12 atoms, 1,024 k-points): 14 s on 16 vCPUs (AMD EPYC).", "r²SCAN single point with electric field gradients (12 atoms, 480 k-points): 23 s on 4 vCPUs (AMD EPYC).", "r²SCAN single point (12 atoms, 480 k-points): 39 s on 4 vCPUs (AMD EPYC).", "Together these used 7.9 vCPU-minutes."]}}